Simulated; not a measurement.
{"fragment": "NH3", "formula": "H3N", "face": "ε-TaN(10-11)", "about": "Part of a network of reactions for the thermal atomic layer deposition of TaN on itself. The slab was cut from the crystal at rev-vdW-DF2's lattice (a = 5.210, c = 2.913 Å), and is 9.2 Å thick, with its lowest 58% of atoms held and N outermost. In rev-vdW-DF2 it had the lowest surface energy of 12 endings with the film's own formula, of 4 low-index faces that aren't polar, each in its smallest cell. In rev-vdW-DF2's tests of this slab with Cl, CO and an adatom, a finer k-mesh than the energies' moved an energy of adsorption by up to 0.02 eV (0.7%), a wider cell (where the site was the same) by 0.006 eV (0.3%), and more held layers by 0.03 eV (1.1%), where the percentages are of those energies' mean size. Vibrations are taken on a rigid slab, so by the reduced mass the stretch of a bond to one of its N, other than H's, can be a quarter or more too low. The film is taken to be this form of the crystal, though it may grow in another, or be amorphous.", "method": "Plane-wave PAW DFT. rev-vdW-DF2 made the structures and vibrations, from starts that learned potentials proposed, and r²SCAN+rVV10, optB88-vdW and RPBE are single points on those structures. optB88-vdW is close kin to rev-vdW-DF2, so their agreement shows little, and RPBE has no dispersion, so it binds large fragments too weakly. A star marks what is adsorbed. Each fragment is alone in its cell on a clean face, where a film that grows is crowded and rough. Energies are electronic, with no zero-point energy unless they say so. The slab is Ta48N48, with its lowest 56 atoms held, in a cell of 1.12 nm² by 25 Å, with a dipole correction. Its k-mesh is 2×2 shifted for structures and 3×3 shifted for energies, which are extrapolated from a Gaussian smearing of 0.2 eV. Each energy had a search for lower electronic states. rev-vdW-DF2's also tested for a magnet, and the other methods have spin only where it found one. Free molecules and solids were relaxed in rev-vdW-DF2 too, in cells and meshes of their own, and each method has one cutoff for them and the slab. Atoms count as bonded within 1.22 times the sum of their covalent radii plus 0.1 Å, and hollows of different stacking aren't told apart. Wavenumbers are with the slab held still, so by the reduced mass the stretch of a bond to one of its atoms is too low, by up to about half where that atom is much the lighter.", "search": "The learned potential PET-MAD relaxed 32 starts, which were made by docking it at random sites. It then tried 16 changes to the lowest. Another learned potential relaxed 96 more starts. DFT relaxed 2 of the proposed structures.", "known_errors": ["Against 9 binding energies of H, O and small molecules on Ru, Rh and Ir, derived from measurements, the mean absolute error was 0.33 eV (29% of the mean size) in rev-vdW-DF2, 0.49 (43%) in r²SCAN+rVV10, 0.33 (29%) in optB88-vdW and 0.29 (25%) in RPBE. In rev-vdW-DF2, all of them were too strong. RPBE's error is mostly that of NH₃ and two alkanes, which it binds too weakly or not at all. In rev-vdW-DF2, 7 differences between them of over 0.2 eV (0.61 on average) were 25% off, and 100% had the right sign. So rev-vdW-DF2 missed our pass mark (0.2 eV and 25%, with differences under 50% off and 85% right in sign). Trends between faces are barely tested. No measured case had a halogen, a precursor or a large ligand, or was on Mo or a compound.", "A random 75 early fragments were searched again, about three times as hard and from another seed. In rev-vdW-DF2 that found a state over 0.1 eV lower (3% of a mean formation energy) in 6 of them, by at most 0.8 eV. The larger ones among them had had about 50 to 65 starts on PET-MAD, where later ones have 112."], "adsorption_energy_eV": {"reaction": "NH3(g) → NH3*", "rev-vdW-DF2": -1.69, "r²SCAN+rVV10": -1.84, "optB88-vdW": -1.72, "RPBE": -1.22, "range": "0.62 eV, 38% of their mean size (0.15 eV without RPBE)", "signs": "agree"}, "desorption": {"about": "Whole, by detailed balance with an ideal gas, assuming that every collision sticks with no barrier, on 15 sites a nm². It may react sooner. The adsorbate's atoms vibrate harmonically on a rigid slab, with imaginary modes and those under 50 cm⁻¹ raised to that, which understates the entropy of what is loosely bound.", "°C": [200, 300, 400], "rev-vdW-DF2_zero_point_change_on_adsorbing_eV": 0.11, "free_energy_of_adsorption_at_10_Pa_eV": {"rev-vdW-DF2": [-0.53, -0.31, -0.08], "r²SCAN+rVV10": [-0.68, -0.46, -0.24], "optB88-vdW": [-0.55, -0.33, -0.11], "RPBE": [-0.06, 0.17, 0.39]}, "log10_rate_constant_per_s": {"rev-vdW-DF2": [-1.3, 1.6, 3.6], "r²SCAN+rVV10": [-2.9, 0.2, 2.5], "optB88-vdW": [-1.6, 1.3, 3.4], "RPBE": [3.7, 5.7, 7.1], "range": [6.6, 5.5, 4.6], "range_without_RPBE": [1.6, 1.4, 1.1]}}, "in_rev-vdW-DF2": {"bonded": "N to 1 Ta", "bonds_to_the_slab_Å": {"N1–Ta(s)": [2.28]}, "own_bonds_Å": {"N1–H2": 1.02, "N1–H3": 1.03, "N1–H4": 1.03}, "bader_charge_e": 0.08, "bader_charges_e": {"N1": -1.11, "H2": 0.39, "H3": 0.39, "H4": 0.41}, "work_function_eV": {"clean": 4.28, "with_it": 3.48}, "d_band_centre_of_the_bonded_atoms_when_clean_eV": 0.78, "largest_move_of_a_slab_atom_Å": 0.07, "wavenumbers_cm-1": "86 109 153 358 577 626 1192 1578 1588 3304 3404 3448", "structure_Å": "N1 0.00 0.00 1.65; H2 0.55 -0.66 2.22; H3 0.05 0.93 2.10; H4 -0.98 -0.30 1.66; Ta(s) 0.74 0.15 -0.50"}, "run_times": ["a search for a fragment's poses with the learned potential PET-MAD (100 atoms): 153 s on 16 vCPUs (Intel Xeon).", "relaxations with a learned potential, and not DFT (100 atoms): 16 s on one shared H100.", "rev-vdW-DF2 relaxation of a slab, 3 runs (96 to 100 atoms): 72 to 401 s each on 16 vCPUs (AMD EPYC, Intel Xeon).", "rev-vdW-DF2 single point on a slab, with a search for lower electronic states, 3 runs (96 to 100 atoms): 51 to 1,028 s each on 16 vCPUs (AMD EPYC, Intel Xeon).", "r²SCAN+rVV10 single point on a slab, with a search for lower electronic states, 2 runs (96 to 100 atoms): 348 to 514 s each on 16 vCPUs (Intel Xeon).", "optB88-vdW single point on a slab, with a search for lower electronic states, 2 runs (96 to 100 atoms): 78 to 89 s each on 16 vCPUs (AMD EPYC).", "RPBE single point on a slab, with a search for lower electronic states, 2 runs (96 to 100 atoms): 99 to 153 s each on 16 vCPUs (Intel Xeon).", "rev-vdW-DF2 force constants of an adsorbate by finite differences in the DFT code (100 atoms): 549 s on 16 vCPUs (AMD EPYC)."]}